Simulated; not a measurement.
{"formula": "Cs4CeAc3S8", "space_group": "R-3m", "property": "band gap", "method": {"name": "HSE06, without phonons or spin–orbit coupling", "program": "dft", "known_error": "We have no test on such magnets, and in our tests on 44 magnetic insulators of 3d metals HSE06 missed the measured gap by 0.7 eV on average."}, "notes": ["Whether the gap is direct is left open, since the calculated cell is nearly 4 copies of a smaller one, whose bands it folds together.", "Spin–orbit coupling, which is left out, splits a partly filled f shell, and may change this gap markedly.", "The remaining notes are on the crystal's structure and ground state.", "r²SCAN leaves the 4f electron of trivalent Ce at the Fermi level, which can make an insulator a metal. A partly filled 4f shell has several states in r²SCAN, and a calculation can end in one that is up to 0.1 eV per atom above the lowest.", "r²SCAN+rVV10 can choose the wrong magnetic order, or give one to a crystal that really has none."], "caution": "The crystal's structure or ground state is in some doubt; see the notes after the results.", "structure": {"cell": {"a": 8.811, "c": 24.151}, "sites": [["Cs", "3a", 0, 0, 0], ["Cs", "9e", 0.5, 0, 0], ["Ce", "3b", 0, 0, 0.5], ["Ac", "9d", 0.5, 0, 0.5], ["S", "6c", 0, 0, 0.2321], ["S", "18h", 0.1621, 0.8379, 0.5639]], "relaxed_in": "r²SCAN+rVV10", "starting_structure": "a calculated one from the Alexandria database"}, "values": {"band_gap_eV": 3.18, "gap_type": null, "least_direct_gap_eV": null, "band_gap_with_spin_orbit_eV": null}, "ground_state": {"method": "r²SCAN+rVV10", "program": "dft", "energy_above_hull_meV_per_atom": 6, "band_gap_eV": 0.96, "band_gap_with_spin_orbit_eV": 0.92, "magnetic_order": "ferromagnetic", "kind_of_order_is_decided_in_this_method": false}, "notes_on_the_results": {"notes": ["HSE06 with spin–orbit coupling isn't set up here for magnets. The change that the coupling makes in r²SCAN+rVV10 would leave a gap of 3.14 eV, but what it does to this partly filled shell there needn't hold in HSE06.", "The remaining notes are on the crystal's structure and ground state.", "The magnetic order is undecided, since the lowest states are too close to rank with confidence. The spins lie 8.8 Å or more apart and hardly couple, so they would be paramagnetic at all but the lowest temperatures."]}, "run_times": {"this_property": ["HSE06 single point (16 atoms, 2×2×2 k-mesh, spin-polarised): 85 s on 16 vCPUs (AMD EPYC)."]}}